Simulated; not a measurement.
{"material": "amorphous Si₀.₇Ti₀.₃O₂ on InP", "family": "amorphous insulators on silicon, germanium and other cubic channels", "design": {"channel": "InP", "host": "Si", "guest": "Ti", "share": 0.3, "nitrogen": 0}, "what": "band alignment of amorphous Si₀.₇Ti₀.₃O₂ and InP(001), as the mean of 10 stacks", "method": "A stack is periodic, with two abrupt interfaces on InP(001), and has no native oxide, interlayer, hydrogen or fixed charge. Both of the channel's faces end in In. The insulator has just enough extra anions to take the electrons of the faces' cut bonds. The insulator was melted and quenched between the faces by the learned potential PET-MAD, with every mass set to 25 u, under restraints that keep the channel whole, its back bonds free of anions, the anions apart and the film unpolarised. Then r²SCAN relaxed it for up to about eight steps at one k-point, with the channel's inner planes held, and lined up the two sides by the potentials at their atoms. The insulator's edges are medians over 6 cells of the glass alone, which PET-MAD quenched and r²SCAN relaxed. They are from PBE0 with 1/ε∞ of exact exchange, in one snapshot of PET-MAD's zero-point and 300 K vibrations. The channel's edges are HSE06's at r²SCAN's lattice, with the valence edge raised as spin–orbit coupling raises r²SCAN's. The code is our DFT code, but for the channel's lattice and spin–orbit shift and the glass's ε∞, which are VASP's. The optical permittivity is from r²SCAN in VASP.", "check_against_measurements": {"summary": "This method failed its check, against internal photoemission from one group on 12 channels and photoemission from seven groups on silicon. Between channels, a change in the insulator's conduction edge over the channel's valence edge was 0.68 eV off (root mean square), where 0.5 was allowed and predicting no change gives 0.70. A change of insulator was 0.69 eV off for electrons, against 0.64, and 0.87 for holes, against 0.92. Without silica, both were about twice as far off as predicting no change. Against internal photoemission, the conduction edges of insulators other than silica lay 0.5 eV too low on silicon, on average, and 0.5 eV too high on germanium. Barriers for holes were 0.7 eV too high on average, and Al₂O₃'s and HfO₂'s on silicon 0.9 to 2.3 eV too high. Nine of the alloy channels weren't compared, SiGe among them. The channel's gap, which the barrier for electrons subtracts, is unchecked, as are the density, the permittivity and the bonds.", "properties": {}}, "caveats": ["The potential feels no long-range field, and it sets where the ions near the interface end up, and so the interface's dipole. Melting eight pairs again in r²SCAN moved their mean barriers by up to 0.7 eV, and the standard errors leave that out.", "A stack has a gap if r²SCAN gives it over 0.3 eV at its one k-point. The others are averaged in, and the mean is unsound if they are the majority.", "By our own rule, a cell is partly crystallised if its cations' strongest Bragg peak is over half a perfect crystal's. Glassy ones have 0.15 to 0.4 of it, and some lie between.", "The hybrid's gaps of these glasses can miss those of real films by about 2 eV either way. Silica's is 9.9 eV against a measured 8.9 (Afanas'ev and Stesmans, 2000)."], "percent_of_stacks_with_a_gap": 100.0, "channel_gap_ev": 1.329, "values": {"electron_barrier_ev": 2.582, "hole_barrier_ev": 3.3, "insulator_gap_ev": 7.212, "density_g_cm3": 2.359, "optical_permittivity": 2.533}, "standard_errors_of_sampling": {"electron_barrier_ev": 0.184, "hole_barrier_ev": 0.138, "insulator_gap_ev": 0.155, "density_g_cm3": 0.018, "optical_permittivity": 0.032}, "standard_deviation_between_stacks_ev": 0.369, "with_the_glass_edges_from": {"r2scan": {"electron_barrier_ev": 1.365, "hole_barrier_ev": 1.309}, "hse06": {"electron_barrier_ev": 1.886, "hole_barrier_ev": 2.113}, "dielectric_dependent_pbe0_at_rest": {"electron_barrier_ev": 2.866, "hole_barrier_ev": 3.437}}, "partly_crystallised_but_counted_with_the_rest": {"stacks": "0 of 10", "cells_of_the_glass": "0 of 6"}, "definitions": "The barrier for holes is the channel's valence edge less the insulator's, and that for electrons is the insulator's conduction edge less the channel's. By our own rule, the glass's valence edge passes over one filled level for every 20 anions, which in oxides usually puts it 0.2 to 0.7 eV under the highest, and with nitrogen can put it further. Its conduction edge passes over up to as many empty levels that are spread over fewer than ten atoms.", "run_times": ["r²SCAN and HSE06 on the channel's crystal in our DFT code (8 atoms): 28 s on 16 vCPUs (AMD EPYC).", "melt, quench and vibrations of the glass with PET-MAD, 6 runs (111 atoms): 951 to 2,157 s each on 4 vCPUs (AMD EPYC, Intel Xeon).", "r²SCAN relaxation of the glass in our DFT code, 6 runs (111 atoms): 108 to 285 s each on 16 vCPUs (AMD EPYC).", "levels of the glass in our DFT code, once with HSE06 and twice with dielectric-dependent PBE0, 6 runs (111 atoms): 272 to 908 s each on 16 vCPUs (AMD EPYC, Intel Xeon).", "melt and quench of the insulator on the channel with PET-MAD, 10 runs (250 atoms): 1,313 to 2,666 s each on 16 vCPUs (AMD EPYC).", "r²SCAN relaxation of the stack in our DFT code, 10 runs (250 atoms): 185 to 471 s each on 16 vCPUs (AMD EPYC, Intel Xeon)."]}